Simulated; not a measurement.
{"series": "B in place of Si at the grain boundaries of CoSi2 (fluorite)", "what_changes": "the boundary", "about": "These values are gathered from the members' own records, and the series may have further members that aren't given here. A pair of members is compared in the methods that have both. The methods disagree on it if two put it in opposite orders, each by more than any stated margin, and it's otherwise too close to tell if one is within that margin. Signs are counted likewise. A percentage is null where the mean size is within the margin. Agreement between methods doesn't show that they're right.", "quantities": [{"quantity": "segregation energy, in eV: the guest's lowest form at the boundary less its lowest in the bulk, so negative where it's bound", "methods_and_checks": ["r²SCAN relaxations, from a learned potential's search, with the other methods as single points on those structures, scaled to their own lattices. They're at 0 K, with one guest in a small periodic cell. A guest is kept to its named sort of site, in the bulk too, though it may prefer another. In our tests on 6 cases in conducting compounds, twice the area moved the lowest segregation energy by 0.03 eV on average (3% of the mean size, and at most 0.05 eV), and the change in the work of separation by 0.02 eV on average (2% of the mean size, and at most 0.03 eV). Harder searches on other potentials found a form over 0.05 eV lower, in the bulk or at the boundary, in 1 of 20 random cases, and on the faces in 1 of 20. The wider cells were of NiAl, RuAl and TiN, the searches were in those, ZrN and TaN, and neither had a silicide or an antisite. Too few measurements could be compared to pass or fail our segregation energies in conducting compounds. Against the only one, a loosely measured free energy in NiAl, r²SCAN bound the guest too strongly, by 438% of the measured size."], "members": [{"member": "Σ3 (112)[1-10] symmetric tilt boundary", "r²SCAN": -0.94, "PBEsol": -0.92, "RPBE": -0.73}, {"member": "Σ9 (221)[1-10] symmetric tilt boundary", "r²SCAN": -1.17, "PBEsol": -1.19, "RPBE": -1.03}, {"member": "Σ11 (113)[1-10] symmetric tilt boundary", "r²SCAN": -1.25, "PBEsol": -1.24, "RPBE": -1.06}, {"member": "Σ5 (310)[001] symmetric tilt boundary", "r²SCAN": -1.99, "PBEsol": -1.69, "RPBE": -1.59}], "agreement": {"margin": 0.05, "all methods": {"on_each_member's_sign": {"agree": 4, "disagree": 0}, "on_each_pair's_order": {"agree": 5, "disagree": 0, "too_close_to_tell": 1}}, "PBEsol against r²SCAN": {"on_each_member's_sign": {"agree": 4, "disagree": 0}, "on_each_pair's_order": {"agree": 5, "disagree": 0, "too_close_to_tell": 1}, "mean_difference": 0.0775, "mean_absolute_difference_as_percent_of_the_mean_size": 6.5, "mean_absolute_difference_in_changes_between_members_as_percent_of_their_mean_size": 30.0}, "RPBE against r²SCAN": {"on_each_member's_sign": {"agree": 4, "disagree": 0}, "on_each_pair's_order": {"agree": 5, "disagree": 0, "too_close_to_tell": 1}, "mean_difference": 0.235, "mean_absolute_difference_as_percent_of_the_mean_size": 17.6, "mean_absolute_difference_in_changes_between_members_as_percent_of_their_mean_size": 24.8}}}, {"quantity": "change in the ideal work of separation, in eV for each guest, when the boundary is parted into two free faces, with the guest in its lowest form on or just under either face", "methods_and_checks": ["r²SCAN relaxations, from a learned potential's search, with the other methods as single points on those structures, scaled to their own lattices. They're at 0 K, with one guest in a small periodic cell. A guest is kept to its named sort of site, in the bulk too, though it may prefer another. In our tests on 6 cases in conducting compounds, twice the area moved the lowest segregation energy by 0.03 eV on average (3% of the mean size, and at most 0.05 eV), and the change in the work of separation by 0.02 eV on average (2% of the mean size, and at most 0.03 eV). Harder searches on other potentials found a form over 0.05 eV lower, in the bulk or at the boundary, in 1 of 20 random cases, and on the faces in 1 of 20. The wider cells were of NiAl, RuAl and TiN, the searches were in those, ZrN and TaN, and neither had a silicide or an antisite. Too few measurements could be compared to pass or fail our changes to cohesion in conducting compounds. r²SCAN had the right sign for 0 of 2 guests that mechanical tests find to strengthen NiAl's boundaries, or for 2 of 2 with the guest left where the cut finds it. No other compound was checked."], "members": [{"member": "Σ3 (112)[1-10] symmetric tilt boundary", "note": "In r²SCAN, on the faces, the final single point has forces of up to 0.58 eV/Å, so the form may lie somewhat lower. So its faces are metastable, and the value of a guest that disturbs them is unsure by up to about 0.9 eV.", "r²SCAN": -0.44, "PBEsol": -0.34, "RPBE": -0.34}, {"member": "Σ9 (221)[1-10] symmetric tilt boundary", "r²SCAN": 0.16, "PBEsol": 0.22, "RPBE": 0.2}, {"member": "Σ11 (113)[1-10] symmetric tilt boundary", "note": "Relaxed again without the guest, the host of the lowest form on the faces ends in another form, 0.08 eV below the clean parted cell in r²SCAN. The guest's energies there count from that host. If it takes that form only once the guest has gone, they're too high by as much. In r²SCAN, on the faces, the cell without the guest is magnetic, which may be an artefact. So its faces are metastable, and the value of a guest that disturbs them is unsure by up to about 0.6 eV.", "r²SCAN": 0.05, "PBEsol": 0.04, "RPBE": 0.03}, {"member": "Σ5 (310)[001] symmetric tilt boundary", "note": "A form that counts on the faces moves three or more of the host's atoms by over 0.6 Å in this narrow cell, so its energy may depend on the coverage. In r²SCAN and RPBE, on the faces, the cell without the guest is magnetic, which may be an artefact. So its faces are metastable, and the value of a guest that disturbs them is unsure by up to about 0.6 eV. ", "r²SCAN": 0.21, "PBEsol": -0.37, "RPBE": -0.15}], "agreement": {"margin": 0.05, "all methods": {"on_each_member's_sign": {"agree": 2, "disagree": 1, "too_close_to_tell": 1}, "on_each_pair's_order": {"agree": 3, "disagree": 1, "too_close_to_tell": 2}}, "PBEsol against r²SCAN": {"on_each_member's_sign": {"agree": 2, "disagree": 1, "too_close_to_tell": 1}, "on_each_pair's_order": {"agree": 3, "disagree": 1, "too_close_to_tell": 2}, "mean_difference": -0.107, "mean_absolute_difference_as_percent_of_the_mean_size": 87.2, "mean_absolute_difference_in_changes_between_members_as_percent_of_their_mean_size": 102.4}, "RPBE against r²SCAN": {"on_each_member's_sign": {"agree": 2, "disagree": 1, "too_close_to_tell": 1}, "on_each_pair's_order": {"agree": 4, "disagree": 1, "too_close_to_tell": 1}, "mean_difference": -0.06, "mean_absolute_difference_as_percent_of_the_mean_size": 60.5, "mean_absolute_difference_in_changes_between_members_as_percent_of_their_mean_size": 69.9}}}]}